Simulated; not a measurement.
{"material": "AlN with Mg on 12.5% of the cation sites and Ti on 12.5% of the cation sites, stress-free", "wanted": "its permittivity, stiffness and piezoelectric constants", "series": ["AlN with n Mg on cation sites and n Ti on cation sites, in a cell of 48 formula units, stress-free: the number n changes", "AlN with 6 X on cation sites and 6 Ti on cation sites, in a cell of 48 formula units, stress-free: the element X changes", "AlN with 6 Mg on cation sites and 6 X on cation sites, in a cell of 48 formula units, stress-free: the element X changes"], "method": "Plane-wave PAW DFT in our DFT code, at 0 K, in a neutral periodic cell of 48 formula units, Al36Mg6Ti6N48, with a smooth cutoff centred at 570 eV (510 in HSE06). Structures were searched with the learned potential PET-MAD, and relaxed on the forces of r²SCAN+rVV10. The cations are in one fixed quasi-random arrangement. The cell's a and c are relaxed, and it keeps its hexagonal shape. Values in r²SCAN, PBEsol, LDA and HSE06 are each relaxed again in that functional, on its own lattice. Gaps are between the last filled and the first empty level on four k-points that include Γ, after a search for lower electronic states. Optical permittivities and Born charges are by perturbation theory, on k-points that our DFT code refines. The ions' harmonic response, the stiffness and the Berry phases are by finite differences on the k-point (¼, ¼, ¼), and in HSE06 on those four points.", "definitions": "Permittivities are relative and at fixed strain, stiffnesses are at fixed field, and piezoelectric constants are the proper ones. All are those of one domain, with no part from moving walls, hopping defects or a change of phase. Axis 3 is c, from a cation to the anion that it bonds along c, and the tensors are averaged about it. d33f = e33/C33 and e31f = e31 − e33·C13/C33 are a clamped film's, kt² = e33²/(e33² + ε₀·ε33·C33), and the sound speed is the longitudinal one at open circuit. The effective polar frequency is that at which one vibration with all the Born charges' strength would give the ions' part of the permittivity. The shifts are means along axis 3, for a field or a strain along it, and linearity is tested only there. Coordinations are Hoppe's effective ones.", "known_errors": ["Mean errors of r²SCAN+rVV10 against measurements at room temperature, with marks that were set beforehand: undoped wurtzites' stiffness, 5% on 15 values (mark 10%); undoped wurtzites' piezoelectric constants, 17% on 6 values (mark 20%); undoped wurtzites' static permittivity, 8% on 5 values (mark 15%); AlScN's stiffness, 5% on 14 values (mark 10%) and 8% on 6 changes with doping (mark 50%); AlScN's piezoelectric constants e, 10% on 11 values (mark 20%) and 22% on 2 changes with doping (mark 50%); AlScN's piezoelectric constants d, 13% on 7 values (mark 30%); d33 in wurtzite alloys other than AlScN, 57% on 4 values (mark 30%), which misses; their gain in d33, 37% on 6 changes with doping (mark 50%); AlN alloys' coupling, 36% on 7 values (mark 30%) and 65% on 2 changes with doping (mark 50%), which misses; AlN alloys' sound speed, 6% on 5 values (mark 7%) and 20% on 3 changes with doping (mark 50%); AlN alloys' static permittivity, 19% on 8 values (mark 20%); wurtzites' optical permittivity, 12% on 11 values (mark 10%) and 37% on 5 changes with doping (mark 50%), which misses.", "For AlN and its alloys alone, the sizes were off by these amounts: static permittivity −35 to +15% (9 values); constants e −13 to +24% (14 values); constants d −22 to +28% (9 values); coupling −4 to +94% (7 values); stiffness −16 to +14% (19 values); optical permittivity −6 to −3% (3 values).", "Most alloys' measured values are films' or resonators', and laboratories differ by up to about half, so that error may not all be the method's. Strained films, GaN's piezoelectric constants and hosts other than AlN, GaN and ZnO weren't checked against measurements.", "Against denser k-meshes, in three alloys, the semilocal permittivities, stiffnesses and e33 moved by 0.2% at most, and the shears' e by under 2%.", "In 8 polar cells VASP, along our DFT code's patterns of shifts, differed on average by 12.6% in the ions' part of ε33, 1.2% in e33 and 0.3% in C33.", "In 12 nitride alloys, the standard deviation between two or three quasi-random arrangements was 0 to 8% in e33, 1 to 12% in d33f and 0 to 5% in ε33."], "phases": {"wurtzite": {"static_permittivity_33": {"r²SCAN+rVV10": 11.41, "r²SCAN": 11.42, "PBEsol": 12.33, "LDA": 12.09, "HSE06": 11.3}, "static_permittivity_11": {"r²SCAN+rVV10": 8.96, "r²SCAN": 8.99, "PBEsol": 9.58, "LDA": 9.37, "HSE06": 8.88}, "optical_permittivity_33": {"r²SCAN+rVV10": 5.11, "r²SCAN": 5.08, "PBEsol": 5.62, "LDA": 5.55, "HSE06": 4.86}, "optical_permittivity_11": {"r²SCAN+rVV10": 4.76, "r²SCAN": 4.75, "PBEsol": 5.2, "LDA": 5.12, "HSE06": 4.58}, "e33_C_per_m2": {"r²SCAN+rVV10": 1.96, "r²SCAN": 1.88, "PBEsol": 2.05, "LDA": 2.17, "HSE06": 1.93}, "e31_C_per_m2": {"r²SCAN+rVV10": -0.62, "r²SCAN": -0.59, "PBEsol": -0.65, "LDA": -0.69, "HSE06": -0.59}, "e15_C_per_m2": {"r²SCAN+rVV10": -0.24, "r²SCAN": -0.22, "PBEsol": -0.26, "LDA": -0.28, "HSE06": -0.23}, "d33_pm_per_V": {"r²SCAN+rVV10": 10.4, "r²SCAN": 9.8, "PBEsol": 12.5, "LDA": 13.1, "HSE06": 10.3}, "d31_pm_per_V": {"r²SCAN+rVV10": -3.8, "r²SCAN": -3.6, "PBEsol": -4.6, "LDA": -4.8, "HSE06": -3.7}, "d15_pm_per_V": {"r²SCAN+rVV10": -2.2, "r²SCAN": -2.1, "PBEsol": -2.7, "LDA": -2.7, "HSE06": -2.1}, "d33f_pm_per_V": {"r²SCAN+rVV10": 7.14, "r²SCAN": 6.82, "PBEsol": 8.21, "LDA": 8.46, "HSE06": 7.04}, "e31f_C_per_m2": {"r²SCAN+rVV10": -1.47, "r²SCAN": -1.38, "PBEsol": -1.62, "LDA": -1.75, "HSE06": -1.44}, "thickness_coupling_kt2_percent": {"r²SCAN+rVV10": 12.2, "r²SCAN": 11.3, "PBEsol": 13.4, "LDA": 14.7, "HSE06": 12.0}, "C33_GPa": {"r²SCAN+rVV10": 274, "r²SCAN": 276, "PBEsol": 250, "LDA": 257, "HSE06": 274}, "C11_GPa": {"r²SCAN+rVV10": 349, "r²SCAN": 347, "PBEsol": 324, "LDA": 340, "HSE06": 349}, "C12_GPa": {"r²SCAN+rVV10": 142, "r²SCAN": 139, "PBEsol": 138, "LDA": 147, "HSE06": 142}, "C13_GPa": {"r²SCAN+rVV10": 119, "r²SCAN": 116, "PBEsol": 118, "LDA": 125, "HSE06": 119}, "C44_GPa": {"r²SCAN+rVV10": 108, "r²SCAN": 108, "PBEsol": 98, "LDA": 102, "HSE06": 109}, "sound_speed_along_c_km_per_s": {"r²SCAN+rVV10": 9.71, "r²SCAN": 9.71, "PBEsol": 9.35, "LDA": 9.44, "HSE06": 9.7}, "gap_eV": {"r²SCAN+rVV10": 1.71, "r²SCAN": 1.72, "PBEsol": 1.47, "LDA": 1.44, "HSE06": 2.73}, "lattice_constants_A": {"r²SCAN+rVV10": [3.169, 4.984], "r²SCAN": [3.173, 4.994], "PBEsol": [3.178, 4.986], "LDA": [3.153, 4.941], "HSE06": [3.17, 4.981]}, "what_explains_them_in_r²SCAN+rVV10": {"c_over_a": 1.572, "mean_u": 0.3865, "least_and_most_buckling_of_a_column_A": [0.42, 0.65], "volume_per_cation_site_A3": 21.68, "density_g_per_cm3": 3.314, "by_element": {"Al": {"coordination": 3.9, "bond_A": 1.892, "bader_charge_e": 2.5, "born_charge_11_33_e": [2.61, 2.76], "shift_against_N_pm_per_MV_per_cm": 0.24, "shift_against_N_pm_per_percent_of_strain": 0.96}, "Ti": {"coordination": 3.9, "bond_A": 1.922, "bader_charge_e": 2.04, "born_charge_11_33_e": [3.41, 3.75], "shift_against_N_pm_per_MV_per_cm": 0.34, "shift_against_N_pm_per_percent_of_strain": 2.1}, "Mg": {"coordination": 3.9, "bond_A": 2.044, "bader_charge_e": 1.7, "born_charge_11_33_e": [1.83, 2.09], "shift_against_N_pm_per_MV_per_cm": 0.3, "shift_against_N_pm_per_percent_of_strain": 1.46}, "N": {"coordination": 3.9, "bond_A": 1.908, "bader_charge_e": -2.34, "born_charge_11_33_e": [-2.61, -2.8]}}, "largest_shear_stress_that_the_held_shape_leaves_GPa": 0.5, "effective_polar_frequency_11_33_per_cm": [636, 554], "ions'_part_of_the_permittivity_33": {"linear": 6.3, "between fields of ±1 MV/cm": 6.29}, "with_the_ions_clamped": {"e33_C_per_m2": -0.5, "C33_GPa": 415}, "ions'_part_of_e33_C_per_m2": {"linear": 2.46, "between strains of ±0.5%": 2.46}}}}, "changes": {"from": "AlN, stress-free", "the wurtzite phase's static permittivity along c": {"r²SCAN+rVV10": 2.26, "r²SCAN": 2.25, "PBEsol": 2.54, "LDA": 2.56, "HSE06": 2.15, "methods_agree_on_the_sign": "yes"}, "the wurtzite phase's e33, in C/m²": {"r²SCAN+rVV10": 0.45, "r²SCAN": 0.42, "PBEsol": 0.46, "LDA": 0.53, "HSE06": 0.4, "methods_agree_on_the_sign": "yes"}, "the wurtzite phase's d33 with its plane clamped, in pm/V": {"r²SCAN+rVV10": 3.22, "r²SCAN": 3.01, "PBEsol": 3.73, "LDA": 4.03, "HSE06": 3.02, "methods_agree_on_the_sign": "yes"}, "the wurtzite phase's thickness coupling kt², in %": {"r²SCAN+rVV10": 5.4, "r²SCAN": 4.9, "PBEsol": 5.8, "LDA": 6.8, "HSE06": 4.9, "methods_agree_on_the_sign": "yes"}, "the wurtzite phase's C33, in GPa": {"r²SCAN+rVV10": -110, "r²SCAN": -108, "PBEsol": -104, "LDA": -114, "HSE06": -107, "methods_agree_on_the_sign": "yes"}}, "r²SCAN+rVV10_structure_of_the_wurtzite_phase": {"cell_A": [[9.508, 0.0, 0.0], [0.0, 10.979, 0.0], [0.0, 0.0, 9.968]], "fractional_positions": {"Al": "0.9965 0.0003 0.9997; 0.1641 0.2510 0.0006; 0.0025 0.1637 0.2520; 0.1634 0.4113 0.2518; 0.9991 0.9993 0.5028; 0.1642 0.2482 0.5041; 0.9995 0.1670 0.7499; 0.1607 0.4137 0.7489; 0.9996 0.4983 0.9967; 0.9985 0.6677 0.2555; 0.1651 0.9237 0.2555; 0.9979 0.5010 0.5059; 0.1585 0.7549 0.5061; 0.9955 0.6667 0.7475; 0.1650 0.9171 0.7470; 0.3313 0.1668 0.2534; 0.5002 0.4110 0.2527; 0.5021 0.2464 0.5055; 0.3301 0.4965 0.0030; 0.5043 0.7503 0.9939; 0.5021 0.9260 0.2555; 0.5055 0.7558 0.5035; 0.5008 0.9137 0.7512; 0.8353 0.2487 0.9959; 0.6665 0.1618 0.2541; 0.6684 0.9985 0.5027; 0.8338 0.2446 0.5040; 0.6678 0.1654 0.7467; 0.8337 0.4153 0.7505; 0.6684 0.5003 0.9945; 0.8332 0.7534 0.9960; 0.8336 0.9229 0.2541; 0.6704 0.4999 0.5061; 0.8362 0.7539 0.5037; 0.6715 0.6684 0.7495; 0.8356 0.9179 0.7514", "Ti": "0.1623 0.7511 0.9926; 0.5009 0.2523 0.9960; 0.3318 0.6687 0.2417; 0.3303 0.4974 0.4963; 0.8355 0.4132 0.2475; 0.6698 0.6692 0.2474", "Mg": "0.3370 0.9988 0.9946; 0.3334 0.9998 0.4993; 0.3332 0.1637 0.7446; 0.5025 0.4160 0.7450; 0.3344 0.6707 0.7473; 0.6680 0.9973 0.9960", "N": "0.9993 0.0016 0.1913; 0.1627 0.2508 0.1925; 0.9987 0.1656 0.4410; 0.1572 0.4169 0.4399; 0.9990 0.0029 0.6925; 0.1524 0.2554 0.6898; 0.0001 0.1670 0.9432; 0.1646 0.4186 0.9436; 0.0024 0.5023 0.1915; 0.1602 0.7522 0.1927; 0.9974 0.6638 0.4433; 0.1512 0.9106 0.4396; 0.9973 0.5006 0.6946; 0.1520 0.7525 0.6936; 0.9937 0.6616 0.9423; 0.1539 0.9116 0.9414; 0.3323 0.0007 0.2073; 0.5030 0.2491 0.1960; 0.3321 0.1836 0.4404; 0.5078 0.4182 0.4424; 0.3325 0.9849 0.7029; 0.5126 0.2446 0.6876; 0.3323 0.1811 0.9535; 0.4989 0.4245 0.9560; 0.3316 0.4951 0.2006; 0.5019 0.7529 0.1926; 0.3317 0.6727 0.4376; 0.5142 0.9111 0.4399; 0.3188 0.4949 0.6781; 0.5150 0.7493 0.6873; 0.3344 0.6631 0.9644; 0.5031 0.9028 0.9366; 0.6693 0.0008 0.2021; 0.8344 0.2476 0.1917; 0.6696 0.1665 0.4424; 0.8346 0.4146 0.4398; 0.6711 0.9993 0.6936; 0.8349 0.2510 0.6929; 0.6711 0.1767 0.9379; 0.8345 0.4162 0.9464; 0.6652 0.4982 0.1921; 0.8374 0.7525 0.1923; 0.6712 0.6646 0.4376; 0.8350 0.9161 0.4439; 0.6817 0.5070 0.6908; 0.8344 0.7515 0.6922; 0.6705 0.6644 0.9466; 0.8456 0.9107 0.9388"}}, "run_times": ["one phase's search with PET-MAD, and its r²SCAN+rVV10 relaxations in our DFT code, 2 runs (96 atoms): 142 to 216 s each on 8 vCPUs (AMD EPYC).", "r²SCAN+rVV10 relaxations and responses to fields and strains, for 1 phase, in our DFT code (96 atoms): 70 s on one H200.", "the phases relaxed again in r²SCAN, in our DFT code, with steps from PET-MAD (96 atoms): 51 s on 8 vCPUs (AMD EPYC).", "r²SCAN relaxations and responses to fields and strains, for 1 phase, in our DFT code (96 atoms): 41 s on one H200.", "the phases relaxed again in PBEsol, in our DFT code, with steps from PET-MAD (96 atoms): 45 s on 8 vCPUs (AMD EPYC).", "PBEsol relaxations and responses to fields and strains, for 1 phase, in our DFT code (96 atoms): 43 s on one H100.", "the phases relaxed again in LDA, in our DFT code, with steps from PET-MAD (96 atoms): 42 s on 8 vCPUs (AMD EPYC).", "LDA relaxations and responses to fields and strains, for 1 phase, in our DFT code (96 atoms): 46 s on one H200.", "HSE06 relaxations and responses to fields and strains, for 1 phase, in our DFT code (96 atoms): 135 s on one H200."]}